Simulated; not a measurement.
{"formula": "NaAuC2", "space_group": "P4/mmm", "property": "elastic stiffness", "method": {"name": "r²SCAN, from the stresses under strains of about 1% with the atoms relaxed, at 0 K", "program": "dft", "known_error": "In our tests of r²SCAN on semiconductors and insulators without moments, the bulk modulus was typically 6% from the measured one (167 crystals), and the shear modulus 4%, mostly too high (57)."}, "notes": ["The constants are the independent ones, in Voigt's notation, with x along a and y in the plane of a and b.", "The first three moduli are a polycrystal's, as Hill's means of Reuss's and Voigt's bounds, and they give the sound speeds and the Debye temperature. The hydrostatic bulk modulus is a single crystal's, in the limit of zero pressure. The minimum conductivity is Cahill's estimate of what vibrations alone would carry in the same solid fully disordered, at high temperature, and isn't the crystal's.", "An elastically stable crystal can still have unstable vibrations.", "The values leave out spin–orbit coupling.", "The remaining notes are on the crystal's structure and ground state.", "In an intermetallic compound, boride, carbide or silicide of a transition metal, the gap in r²SCAN can be too wide as well as too narrow.", "With spin–orbit coupling a gap in r²SCAN is usually too narrow, so it needn't be nearer the real one than the gap without."], "caution": "Some of these results are doubtful; see the notes after them.", "values": {"bulk_modulus_GPa": 52.1, "shear_modulus_GPa": 25.3, "young_modulus_GPa": 65.3, "poisson_ratio": 0.29, "elastically_stable": true, "elastic_constants_GPa": {"C11": 43.7, "C12": 14.5, "C13": 4.7, "C33": 551, "C44": 2.6, "C66": 15.9}, "density_g_per_cm3": 5.6, "hydrostatic_bulk_modulus_GPa": 28.0, "bulk_modulus_bounds_GPa": [28.0, 76.2], "shear_modulus_bounds_GPa": [5.4, 45.2], "universal_anisotropy_index": 39, "bulk_over_shear_modulus": 2.06, "young_moduli_along_x_y_z_GPa": [38.9, 38.9, 550], "linear_compressibilities_along_x_y_z_per_TPa": [17.1, 17.1, 1.52], "longitudinal_sound_speed_km_per_s": 3.92, "transverse_sound_speed_km_per_s": 2.12, "mean_sound_speed_km_per_s": 2.37, "debye_temperature_K": 269, "minimum_lattice_thermal_conductivity_W_per_m_K": 0.66}, "structure": {"cell": {"a": 3.729, "c": 5.201}, "sites": [["Na", "1a", 0, 0, 0], ["Au", "1d", 0.5, 0.5, 0.5], ["C", "2h", 0.5, 0.5, 0.119]], "relaxed_in": "r²SCAN", "starting_structure": "a calculated one from the Materials Project"}, "ground_state": {"method": "r²SCAN", "program": "dft", "energy_above_hull_meV_per_atom": 367, "magnetic_order": "none"}, "notes_on_the_results": {"notes": ["The crystal is so anisotropic that its polycrystal's moduli are only a rough guide."]}, "run_times": {"this_property": ["r²SCAN relaxation in a fixed cell for the elastic constants, 4 runs (4 atoms, 256 k-points, 4 steps): 11 to 13 s each on 4 vCPUs (Intel Xeon), summing to 48 s."]}}